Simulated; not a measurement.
{"formula": "Nb2Co6B", "space_group": "Fm-3m", "property": "relaxed structure and formation energy", "method": {"name": "r²SCAN", "program": "dft", "known_error": "On magnetic metals in our tests, it missed measured formation enthalpies by 0.08 eV per atom and volumes by 2% on average. Its competing phases and elements may have used any of our builds. Put on one zero, their energies agreed within 0.13 meV per atom in nine of ten, but about one magnetic run in fifty ended in another state."}, "notes": ["A learned potential took the relaxation's first steps, and DFT finished it. No distortion of lower symmetry was looked for, except any that an order of spins or orbitals brings, so the crystal may be unstable against one.", "The hull is built from a list of measured and predicted phases of these elements, in the same method. Most of those were relaxed by a learned potential and then loosely by DFT, which in a few left the potential's cell as it was.", "In our tests the cohesive energies of 22 transition metals missed by 0.4 eV per atom on average, and a compound carries its elements' errors in proportion.", "The states at the Fermi level are averaged over about 0.1 eV.", "The formation energy is relative to bcc Nb, ferromagnetic fcc Co (lower in r²SCAN than its usual form) and α-rhombohedral B.", "Our list of phases has no other structure of this formula, so none was compared.", "r²SCAN puts the magnetic metals Cr, Fe and Co too low in energy beside many of their compounds, so one that has been made can seem unstable, most of all where that element is among its competing phases. In our tests, the formation energies of CoSb, Co₂P, Zr₂Co, HfCo₂, FeGe, FeSi and Cr₃Si lay about 0.1 to 0.2 eV per atom above measured ones, but those of Pt's alloys with Cr or Fe (CrPt₃, FePt, FePt₃ and Fe₃Pt) lay about as far below.", "r²SCAN can give a metal moments that are too large, or that the real one lacks, and can choose the wrong order."], "caution": "Some of these results are doubtful; see the notes after them.", "values": {"formation_energy_eV_per_atom": -0.104, "energy_above_hull_meV_per_atom": 113, "cohesive_energy_eV_per_atom": 5.37, "band_gap_eV": 0.0, "states_at_fermi_level_per_eV_per_atom": 0.47, "unenhanced_sommerfeld_coefficient_mJ_per_K2_per_mol_of_atoms": 1.1, "density_g_per_cm3": 9.07, "volume_Å3_per_atom": 11.19, "magnetic_order": "antiferromagnetic", "kind_of_order_is_decided_in_this_method": false, "net_moment_μB_per_formula_unit": 0.0, "dimensions_of_bonding": 3, "is_polar": false, "nearest_neighbours_Å": {"Co–B": 1.92, "Nb–Co": 2.61}, "neighbours": {"Nb": "12 Co at 2.61 Å [cuboctahedron]", "Co": "1 B at 1.92 Å, 8 Co (4 at 2.51 and 4 at 2.72 Å) and 4 Nb at 2.61 Å", "B": "6 Co at 1.92 Å [BCo₆ octahedron]"}, "shortest_distances_of_other_pairs_Å": {"Nb–Nb": 3.69}, "lowest_mixture_of_other_formulas": [{"formula": "Co", "share_of_atoms": 0.556}, {"formula": "NbB", "space_group": "Cmcm", "share_of_atoms": 0.222, "formation_energy_eV_per_atom": -0.851, "structure_is_from": "the Materials Project"}, {"formula": "NbCo", "space_group": "Pm-3m", "share_of_atoms": 0.222, "formation_energy_eV_per_atom": -0.127, "structure_is_from": "the Materials Project"}], "energy_above_that_mixture_meV_per_atom": 113}, "structure": {"cell": {"a": 7.386}, "sites": [["Nb", "8c", 0.25, 0.25, 0.25], ["Co", "24e", 0.2602, 0, 0], ["B", "4a", 0, 0, 0]], "relaxed_in": "r²SCAN", "before_relaxation": {"source": "a calculated one from the Open Quantum Materials Database", "space_group": "Fm-3m", "cell": {"a": 7.431}, "sites": [["Nb", "8c", 0.25, 0.25, 0.25], ["Co", "24e", 0.2606, 0, 0], ["B", "4a", 0, 0, 0]]}}, "notes_on_the_results": {"notes": ["The relaxed crystal is itself among the listed phases, one from OQMD.", "The magnetic order is undecided, since the lowest states are too close to rank with confidence.", "In its magnetic order, a distortion strains the crystal by up to 1.1% and shifts atoms by up to 0.01 Å, which is averaged out in the structure that is given."]}, "run_times": {"relaxation_and_ground_state": ["The learned potential PET-OMat, first guess at the structure, which DFT may not use (9 atoms): 8 s on 4 vCPUs (AMD EPYC).", "r²SCAN single point, 13 runs (9 atoms): from 6 s (432 k-points, light settings) to 42 s (432 k-points, spin-polarised, light settings) on 4 vCPUs (AMD EPYC), summing to 4.2 min.", "r²SCAN single point, 6 runs (spin-polarised): from 10 s (18 atoms, 256 k-points, light settings) to 25 s (9 atoms, 432 k-points, light settings) on 16 vCPUs (AMD EPYC), summing to 1.7 min.", "r²SCAN relaxation (9 atoms, 7×7×7 k-mesh, spin-polarised, 5 steps): 15 s on 4 vCPUs (AMD EPYC).", "r²SCAN relaxation, 2 runs (9 atoms, 7×7×7 k-mesh, spin-polarised): 20 s (6 steps) and 30 s (5 steps) on 16 vCPUs (AMD EPYC).", "r²SCAN single point (18 atoms, 216 k-points, spin-polarised, light settings): 80 s on 4 vCPUs (AMD EPYC).", "r²SCAN single point with band energies (9 atoms, 1,024 k-points, bands at 247 k-points, spin-polarised): 37 s on 16 vCPUs (AMD EPYC).", "Together these used 74 vCPU-minutes."]}}